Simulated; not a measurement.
{"formula": "ZnInGaTeSe3", "space_group": "P1", "property": "Seebeck coefficient against doping and temperature", "of": {"carriers": "holes"}, "method": {"name": "Boltzmann equation at a constant relaxation time, on r²SCAN's bands with spin–orbit coupling and without rVV10", "program": "The DFT code and BoltzTraP2 26.3.1", "known_error": "In our only tests with gaps over 1 eV in r²SCAN, on three oxides and TiCoSb, whose gaps reach 2.2 eV, it fell short of all 14 measured coefficients, typically by a third."}, "notes": ["BoltzTraP2 interpolated the bands from 387 k-points that symmetry leaves distinct, and misses further points near the edges by about 1 meV.", "Each mass is that of one parabolic band with as many holes and the same conductivity or Seebeck coefficient.", "The values without an axis are for grains of all orientations side by side. In so low a symmetry the axes are the conductivity's principal ones, which are found anew at each doping and temperature.", "While one sign of carrier conducts, the coefficient depends on how the relaxation time changes with energy, and not on its length. The second set of values has scattering in proportion to the density of states, which in doped crystals missed measurements by more, nearly always falling short, and sometimes had the wrong sign.", "Doping only moves the Fermi level in the static crystal's bands, which is crude at 10²¹ per cm³. Phonon drag and polarons are left out, and whether the crystal can be so doped or so heated isn't calculated.", "The remaining notes are on the crystal's structure and ground state.", "The gap in r²SCAN+rVV10 is typically 20 to 30% too narrow, by our tests.", "With spin–orbit coupling a gap in r²SCAN+rVV10 is usually too narrow, so it needn't be nearer the real one than the gap without."], "caution": "Some of these results are doubtful; see the notes after them.", "structure": {"cell": {"a": 5.818, "b": 5.825, "c": 6.868, "alpha": 113.88, "beta": 113.8, "gamma": 91.31}, "sites": [["Zn", "1a", 0, 0, 0], ["In", "1a", 0.4862, 0.5177, 0.0031], ["Ga", "1a", 0.2585, 0.7765, 0.5142], ["Te", "1a", 0.8811, 0.3746, 0.2923], ["Se", "1a", 0.0983, 0.1192, 0.7326], ["Se", "1a", 0.3786, 0.9176, 0.2747], ["Se", "1a", 0.6223, 0.636, 0.7316]], "relaxed_in": "r²SCAN+rVV10", "starting_structure": "a calculated one from the Open Quantum Materials Database"}, "values": {"net_doping_per_cm3": [1e+18, 1e+19, 1e+20, 1e+21], "seebeck_coefficient_microvolt_per_K": {"300 K": [441, 255, 119, 56], "600 K": [589, 393, 219, 100], "900 K": [674, 477, 288, 133]}, "seebeck_coefficient_with_scattering_by_density_of_states_microvolt_per_K": {"300 K": [340, 157, 36, 12], "600 K": [469, 274, 106, 23], "900 K": [550, 354, 170, 44]}, "seebeck_coefficient_by_axis_microvolt_per_K": {"best conducting": {"300 K": [439, 252, 112, 49], "600 K": [577, 381, 206, 90], "900 K": [659, 462, 273, 122]}, "second": {"300 K": [448, 264, 134, 63], "600 K": [611, 416, 240, 109], "900 K": [695, 497, 307, 142]}, "third": {"300 K": [444, 261, 138, 72], "600 K": [624, 429, 257, 122], "900 K": [715, 518, 327, 158]}}, "conductivity_over_relaxation_time_1e18_per_ohm_m_s": {"300 K": [0.054, 0.51, 3.9, 25], "600 K": [0.037, 0.36, 3.3, 23], "900 K": [0.028, 0.28, 2.7, 21]}, "conductivity_over_relaxation_time_by_axis_1e18_per_ohm_m_s": {"best conducting": {"300 K": [0.12, 1.1, 8.3, 45], "600 K": [0.077, 0.75, 6.6, 41], "900 K": [0.055, 0.55, 5.1, 36]}, "second": {"300 K": [0.028, 0.27, 2.2, 19], "600 K": [0.022, 0.22, 2.1, 18], "900 K": [0.019, 0.19, 1.8, 16]}, "third": {"300 K": [0.015, 0.14, 1.1, 12], "600 K": [0.012, 0.12, 1.1, 11], "900 K": [0.011, 0.11, 1.1, 10]}}, "undoped_seebeck_coefficient_microvolt_per_K": {"900 K": -553}, "undoped_seebeck_coefficient_with_scattering_by_density_of_states_microvolt_per_K": {"900 K": -812}, "undoped_seebeck_coefficient_by_axis_microvolt_per_K": {"best conducting": {"900 K": -386}, "second": {"900 K": -729}, "third": {"900 K": -607}}, "undoped_conductivity_over_relaxation_time_1e18_per_ohm_m_s": {"900 K": 0.00051}, "undoped_conductivity_over_relaxation_time_by_axis_1e18_per_ohm_m_s": {"best conducting": {"900 K": 0.00066}, "second": {"900 K": 0.00051}, "third": {"900 K": 0.00037}}, "undoped_carriers_of_each_sign_per_cm3": {"900 K": 3300000000000000.0}, "fermi_level_below_the_valence_band_top_eV": {"300 K": [-0.06, 0.0, 0.09, 0.26], "600 K": [-0.21, -0.09, 0.05, 0.24], "900 K": [-0.39, -0.21, -0.02, 0.21]}, "conductivity_mass_in_electron_masses": {"300 K": [0.52, 0.55, 0.72, 1.1], "600 K": [0.76, 0.78, 0.86, 1.2], "900 K": [1.0, 1.0, 1.1, 1.4]}, "seebeck_mass_in_electron_masses": {"300 K": [0.67, 0.71, 0.96, 1.9], "600 K": [1.0, 1.1, 1.2, 1.8], "900 K": [1.4, 1.4, 1.4, 1.7]}, "highest_power_factor_over_relaxation_time_1e10_W_per_m_K2_s": {"300 K": 7.9, "600 K": 23, "900 K": 37}, "doping_at_that_power_factor_per_cm3": {"300 K": 9e+20, "600 K": 8e+20, "900 K": 8e+20}, "seebeck_coefficient_at_that_power_factor_microvolt_per_K": {"300 K": 59, "600 K": 110, "900 K": 147}, "with_a_coefficient_of_at_least_100_microvolt_per_K": {"highest_power_factor_over_relaxation_time_1e10_W_per_m_K2_s": {"300 K": 5.8}, "doping_at_that_power_factor_per_cm3": {"300 K": 2e+20}, "seebeck_coefficient_at_that_power_factor_microvolt_per_K": {"300 K": 101}}, "gap_of_these_bands_eV": 1.47}, "ground_state": {"method": "r²SCAN+rVV10", "program": "dft", "energy_above_hull_meV_per_atom": 19, "magnetic_order": "none"}, "notes_on_the_results": {"notes": ["The bands have a gap of 1.47 eV, against a gap of 1.58 eV without spin–orbit coupling.", "Within 0.3 eV of their top, the valence bands have maxima at Γ (one valley) and at Γ (one valley, 0.19 eV lower).", "The undoped values hang on the gap, and the coefficient above all on the assumption that electrons and holes have the same relaxation time. At 900 K they hold only for a perfect crystal, since a real one's defects can outnumber so few carriers. At 900 K the coefficient can be tens of μV/K off, since the sums count no state over 18 kT from the Fermi level. At 300 and 600 K the gap is too wide for the sums to give them.", "The highest power factor is sought among the dopings of 10¹⁷ to 10²¹ per cm³ that give the coefficient the carriers' own sign, and leave the Fermi level within 0.5 eV of the gap. At 300 K its coefficient is under 100 μV/K in size, so the carriers' own conduction of heat would leave a poor thermoelectric."]}, "run_times": {"this_property": ["r²SCAN single point, 2 runs (7 atoms): 16 s (4×4×4 k-mesh) and 31 s (240 k-points) on 4 vCPUs.", "r²SCAN single point with band energies (7 atoms, 4×4×4 k-mesh, bands at 196 k-points): 13 s on 16 vCPUs (AMD EPYC).", "r²SCAN single point with band energies (7 atoms, 4×4×4 k-mesh, bands at 7 k-points): 9 s on 4 vCPUs (Intel Xeon).", "r²SCAN+SOC single point with band energies, 3 runs (7 atoms, 4×4×4 k-mesh): from 28 s (bands at 107 k-points) to 41 s (bands at 190 k-points) on 16 vCPUs (AMD EPYC), summing to 1.7 min.", "BoltzTraP2, band interpolation and Boltzmann transport (7 atoms, 10 bands, 387 irreducible k-points): 10 s on 4 vCPUs (Intel Xeon).", "BoltzTraP2, band interpolation and search for valleys (7 atoms, 10 bands, 387 irreducible k-points): 7 s on 4 vCPUs (Intel Xeon).", "Together these used 35 vCPU-minutes."]}}